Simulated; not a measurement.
{"formula": "MgCrF5", "space_group": "C2/c", "property": "phonon spectrum", "method": {"name": "harmonic phonons by finite displacements in r²SCAN+U", "program": "Our DFT code for the forces and phonopy 4.13 for the interpolation, with our own scripts for the force constants and sums", "known_error": "In our tests of r²SCAN, 11 of 136 crystals with a measured structure had an imaginary mode, and in 7 crystals whose lowest mode was at 20i to 73i cm⁻¹, VASP's lay within 9 cm⁻¹ of it."}, "notes": ["The force constants are from frozen waves at 6 distinct wavevectors, on a superlattice that is at least 10 Å across.", "The LO–TO splitting is from Born charges and ε∞ found by perturbation theory in our DFT code with PBEsol+U, on the crystal as relaxed in PBEsol+U, with a U of 2.8 eV on Cr, so the longitudinal modes and the highest frequency are less sure than the rest.", "The optical frequencies at Γ are without the shift of the longitudinal modes.", "The zone's boundary is listed only where a wave doubles the cell.", "The dispersion's lines are in the reciprocal axes of the conventional cell, and run from Γ up to the wave that doubles the primitive cell. A point with * is interpolated, which is least sure for the lowest branches, and can make a real mode imaginary. At ζ = 0 the longitudinal modes have their shift for that direction. A mode with * that lies below the lowest calculated one may be the interpolation's own error.", "A negative frequency is an imaginary one.", "Wavevectors q are in the reciprocal axes of the conventional cell.", "The remaining notes are on the crystal's structure and ground state.", "In our tests on five chlorides and bromides, the gap in r²SCAN with a U was up to 1.5 eV too narrow. We have tested no fluoride, whose gap may be several eV too narrow.", "r²SCAN+U can choose the wrong magnetic order, or give one to a crystal that really has none."], "caution": "Some of these results are doubtful; see the notes after them.", "structure": {"cell": {"a": 8.374, "b": 6.105, "c": 7.251, "beta": 115.75}, "sites": [["Mg", "4e", 0, 0.4708, 0.25], ["Cr", "4a", 0, 0, 0], ["F", "4e", 0, 0.1121, 0.25], ["F", "8f", 0.0219, 0.3035, 0.9576], ["F", "8f", 0.247, 0.0404, 0.6346]], "relaxed_in": "r²SCAN+U (U = 1 eV on Cr)", "starting_structure": "a calculated one from the Materials Project"}, "values": {"has_imaginary_modes": true, "most_imaginary_frequency_cm-1": -51, "most_imaginary_at": "q = (1/2, 1/2, 0)", "highest_frequency_cm-1": 751, "optical_frequencies_at_gamma_cm-1": [52, 57, 87, 111, 111, 147, 165, 171, 182, 186, 212, 213, 230, 239, 239, 253, 255, 270, 279, 289, 296, 319, 329, 341, 346, 353, 359, 451, 479, 523, 524, 527, 543, 554, 568, 607, 620, 621, 663], "highest_longitudinal_frequency_at_gamma_cm-1": 751, "frequencies_at_zone_boundary_cm-1": {"q = (1/2, 1/2, 0)": [-51, 39, 94, 122, 125, 131, 140, 152, 154, 168, 176, 179, 194, 195, 215, 220, 232, 236, 240, 246, 256, 262, 276, 277, 318, 333, 336, 357, 389, 390, 456, 469, 491, 524, 547, 563, 564, 590, 607, 632, 671, 687], "q = (1, 0, 0)": [-19, 78, 94, 96, 122, 123, 138, 142, 154, 161, 167, 189, 204, 207, 219, 224, 227, 228, 246, 248, 252, 254, 260, 289, 314, 328, 344, 348, 357, 362, 484, 506, 524, 528, 555, 556, 573, 575, 616, 616, 625, 659], "q = (0, 0, 1/2)": [50, 50, 86, 86, 105, 105, 120, 120, 136, 136, 155, 155, 191, 191, 228, 228, 256, 256, 258, 258, 281, 281, 306, 306, 321, 321, 328, 328, 399, 399, 432, 432, 527, 527, 541, 541, 574, 574, 626, 626, 675, 675], "q = (1, 0, 1/2)": [58, 58, 108, 108, 124, 124, 146, 146, 168, 168, 194, 194, 210, 210, 214, 214, 229, 229, 241, 241, 256, 256, 261, 261, 308, 308, 331, 331, 423, 423, 444, 444, 531, 531, 544, 544, 578, 578, 621, 621, 660, 660], "q = (1/2, 1/2, 1/2)": [62, 79, 87, 111, 117, 128, 140, 142, 149, 156, 172, 181, 186, 199, 225, 230, 232, 236, 248, 254, 266, 280, 283, 284, 310, 310, 330, 345, 410, 417, 420, 433, 499, 509, 556, 559, 587, 588, 635, 641, 663, 665]}, "dispersion_cm-1": {"(ζ, 0, 0)": {"ζ = 0": [0, 0, 0, 52, 57, 87, 111, 111, 147, 166, 171, 182, 186, 212, 213, 230, 239, 239, 253, 255, 270, 279, 289, 319, 320, 330, 341, 346, 353, 359, 453, 479, 523, 524, 528, 543, 555, 568, 620, 621, 663, 751], "ζ = 1/2*": [21, 60, 61, 75, 107, 112, 116, 131, 158, 171, 177, 177, 190, 204, 208, 212, 226, 248, 249, 257, 264, 268, 277, 293, 310, 329, 345, 347, 359, 387, 461, 482, 524, 527, 544, 545, 555, 573, 610, 637, 639, 714], "ζ = 1": [-19, 78, 94, 96, 122, 123, 138, 142, 154, 161, 167, 189, 204, 207, 219, 224, 227, 228, 246, 248, 252, 254, 260, 289, 314, 328, 344, 348, 357, 362, 484, 506, 524, 528, 555, 556, 573, 575, 616, 616, 625, 659]}, "(0, ζ, 0)": {"ζ = 0": [0, 0, 0, 52, 57, 87, 111, 111, 147, 165, 171, 182, 190, 212, 224, 239, 239, 253, 255, 262, 270, 286, 289, 296, 329, 339, 341, 346, 359, 377, 451, 480, 523, 524, 527, 554, 568, 599, 607, 621, 663, 680], "ζ = 1/2*": [-53, 87, 98, 100, 109, 133, 136, 156, 157, 157, 170, 182, 183, 191, 219, 221, 236, 245, 254, 255, 260, 271, 276, 280, 304, 322, 337, 347, 365, 389, 469, 483, 492, 523, 547, 566, 588, 594, 613, 632, 655, 662], "ζ = 1": [-19, 78, 94, 96, 122, 123, 138, 142, 154, 161, 167, 189, 204, 207, 219, 224, 227, 228, 246, 248, 252, 254, 260, 289, 314, 328, 344, 348, 357, 362, 484, 506, 524, 528, 555, 556, 573, 575, 616, 616, 625, 659]}, "(0, 0, ζ)": {"ζ = 0": [0, 0, 0, 57, 87, 90, 111, 111, 147, 170, 171, 186, 202, 212, 213, 230, 239, 239, 255, 261, 270, 279, 289, 301, 319, 341, 346, 353, 359, 366, 452, 479, 523, 524, 538, 543, 568, 580, 620, 621, 663, 681], "ζ = 1/6*": [-9, 38, 57, 63, 88, 89, 109, 113, 146, 154, 174, 185, 187, 213, 222, 223, 242, 249, 257, 264, 272, 275, 289, 305, 318, 335, 345, 348, 365, 375, 447, 471, 524, 525, 538, 543, 569, 579, 622, 623, 665, 681], "ζ = 1/4*": [-1, 55, 69, 81, 87, 92, 107, 116, 143, 144, 167, 182, 185, 208, 222, 225, 246, 254, 257, 270, 271, 274, 288, 309, 317, 331, 338, 344, 373, 384, 441, 462, 525, 526, 539, 542, 570, 577, 623, 624, 667, 680], "ζ = 1/2": [50, 50, 86, 86, 105, 105, 120, 120, 136, 136, 155, 155, 191, 191, 228, 228, 256, 256, 258, 258, 281, 281, 306, 306, 321, 321, 328, 328, 399, 399, 432, 432, 527, 527, 541, 541, 574, 574, 626, 626, 675, 675]}}, "density_of_states": {"bin_width_cm-1": 40, "percent_of_modes": [1, 4, 8, 10, 9, 9, 13, 7, 6, 3, 3, 3, 3, 6, 5, 5, 4, 1, 0], "percent_imaginary": 0.3}, "mean_frequency_cm-1": null, "zero_point_energy_meV_per_atom": null, "vibrational_entropy_J_per_K_mol_atoms": null, "isochoric_heat_capacity_J_per_K_mol_atoms": null}, "ground_state": {"method": "r²SCAN+U", "program": "our DFT code", "energy_above_hull_meV_per_atom": 50, "magnetic_order": "ferromagnetic", "kind_of_order_is_decided_in_this_method": false}, "notes_on_the_results": {"notes": ["There are imaginary modes at 2 of the 6 wavevectors that were calculated. The lowest calculated mode is 51i cm⁻¹ at q = (1/2, 1/2, 0). It has 54% of its kinetic energy on F, 25% on Cr and 22% on Mg, and moves the atoms mostly along c. F moves furthest. So the crystal would distort at 0 K, unless zero-point motion prevents it. Heat can make such a structure stable, which harmonic phonons can't show.", "The sums over the modes don't count as values, since they need every mode to be real. With every imaginary mode, which is 0.3% of all, taken as a real one of the same size, the sums over the zone give a mean frequency of 316 cm⁻¹, a zero-point energy of 58.7 meV per atom, and at 298 K an entropy of 22.0 and a heat capacity of 20.1 J/(K·mol of atoms).", "The forces are those of its calculated ferromagnetic order at 0 K.", "The remaining notes are on the crystal's structure and ground state.", "Another structure of this formula, one built by analogy with a form of BaCrF₅, in space group P2_12_12_1, lies 7 meV per atom below the crystal.", "The magnetic order is undecided, since the lowest states are too close to rank with confidence.", "The gap depends on the order: in r²SCAN+U and on the same k-points, another state, with opposed spins and no net moment, has a gap that is 0.17 eV wider."]}, "run_times": {"this_property": ["Our DFT code, r²SCAN+U single point (14 atoms, 96 k-points, spin-polarised): 28 s on 4 vCPUs (AMD EPYC).", "Our DFT code, r²SCAN+U single point, 107 runs (spin-polarised): from 9 s (14 atoms, 96 k-points) to 30 s (28 atoms, 48 k-points) on 16 vCPUs (AMD EPYC), summing to 39 min.", "Our DFT code, PBEsol+U single point (14 atoms, 60 k-points, spin-polarised): 10 s on 4 vCPUs (AMD EPYC).", "Our DFT code, PBEsol+U single point (14 atoms, 245 k-points, spin-polarised): 11 s on 16 vCPUs (AMD EPYC).", "Our DFT code, PBEsol+U relaxation (14 atoms, 60 k-points, spin-polarised, 5 steps): 8 s on 16 vCPUs (AMD EPYC).", "Our DFT code, PBEsol+U single point with band energies, 2 runs (14 atoms, 245 k-points, spin-polarised): 13 s (bands at 29 k-points) and 20 s (bands at 115 k-points) on 16 vCPUs (AMD EPYC).", "Our DFT code, PBEsol+U DFPT permittivity and Born charges with their ground state (14 atoms, 100 k-points, further k-points of its own for the field's response, spin-polarised): 28 s on 16 vCPUs (AMD EPYC).", "phonopy, phonon spectrum and thermal properties from given force constants (14 atoms): 4 s on 4 vCPUs (AMD EPYC).", "phonopy, phonon density of states from given force constants (14 atoms): 2 s on 4 vCPUs (AMD EPYC).", "phonopy, phonon dispersion from given force constants (14 atoms): 2 s on 4 vCPUs (AMD EPYC).", "Together these used 11 vCPU-hours."]}}